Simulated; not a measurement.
{"formula": "Cs2Te2", "space_group": "Pbam", "property": "Seebeck coefficient against doping and temperature", "of": {"carriers": "holes"}, "method": {"name": "Boltzmann equation at a constant relaxation time, on r²SCAN's bands with spin–orbit coupling and without rVV10", "program": "Our DFT code and BoltzTraP2 26.3.1", "known_error": "In our only tests with gaps over 1 eV in r²SCAN, on three oxides and TiCoSb, whose gaps reach 2.2 eV, it fell short of all 14 measured coefficients, typically by a third. Our checks add no k-points between the lines that a note describes, so a value can occasionally be off by several times what they show, above all where many bands cross near an edge, as in a supercell."}, "notes": ["Each mass is that of one parabolic band with as many holes and the same conductivity or Seebeck coefficient. Those are of the holes alone, and count the undoped crystal's own among them.", "The values without an axis are for grains of all orientations side by side.", "While one sign of carrier conducts, the coefficient depends on how the relaxation time changes with energy, and not on its length. The second set of values has scattering in proportion to the density of states, which in doped crystals missed measurements by more, nearly always falling short, and sometimes had the wrong sign.", "Doping only moves the Fermi level in the static crystal's bands, which is crude at 10²¹ per cm³. Phonon drag and polarons are left out, and whether the crystal can be so doped or so heated isn't calculated.", "The remaining notes are on the crystal's structure and ground state.", "The gap in r²SCAN+rVV10 is typically 20 to 30% too narrow, by our tests."], "caution": "Some of these results are doubtful; see the notes after them.", "values": {"net_doping_per_cm3": [1e+18, 1e+19, 1e+20, 1e+21], "seebeck_coefficient_microvolt_per_K": {"300 K": [510, 316, 146, 76], "600 K": [652, 455, 268, 132], "900 K": [700, 533, 340, 168]}, "seebeck_coefficient_with_scattering_by_density_of_states_microvolt_per_K": {"300 K": [440, 245, 71, -21], "600 K": [549, 352, 162, 32], "900 K": [614, 432, 239, 90]}, "seebeck_coefficient_by_axis_microvolt_per_K": {"a": {"300 K": [506, 311, 140, 88], "600 K": [678, 482, 301, 201], "900 K": [730, 598, 407, 242]}, "b": {"300 K": [485, 289, 106, 89], "600 K": [612, 415, 231, 144], "900 K": [550, 508, 318, 165]}, "c": {"300 K": [516, 321, 154, 74], "600 K": [653, 455, 268, 119], "900 K": [712, 523, 328, 150]}}, "conductivity_over_relaxation_time_1e18_per_ohm_m_s": {"300 K": [0.029, 0.29, 2.5, 13], "600 K": [0.018, 0.18, 1.6, 11], "900 K": [0.013, 0.13, 1.2, 10]}, "conductivity_over_relaxation_time_by_axis_1e18_per_ohm_m_s": {"a": {"300 K": [0.01, 0.1, 0.86, 3.8], "600 K": [0.0065, 0.065, 0.61, 4.8], "900 K": [0.0062, 0.058, 0.58, 5.6]}, "b": {"300 K": [0.012, 0.12, 0.88, 1.7], "600 K": [0.0054, 0.053, 0.46, 2.4], "900 K": [0.0037, 0.033, 0.31, 2.3]}, "c": {"300 K": [0.065, 0.64, 5.6, 33], "600 K": [0.042, 0.41, 3.9, 27], "900 K": [0.03, 0.29, 2.8, 22]}}, "undoped_seebeck_coefficient_microvolt_per_K": {"600 K": null, "900 K": null}, "undoped_seebeck_coefficient_with_scattering_by_density_of_states_microvolt_per_K": {"600 K": 591, "900 K": 296}, "undoped_seebeck_coefficient_by_axis_microvolt_per_K": {"a": {"600 K": -506, "900 K": -246}, "b": {"600 K": -726, "900 K": -630}, "c": {"600 K": 803, "900 K": 570}}, "undoped_conductivity_over_relaxation_time_1e18_per_ohm_m_s": {"600 K": 3.2e-05, "900 K": 0.0034}, "undoped_conductivity_over_relaxation_time_by_axis_1e18_per_ohm_m_s": {"a": {"600 K": 2.2e-05, "900 K": 0.0024}, "b": {"600 K": 2.3e-05, "900 K": 0.0028}, "c": {"600 K": 5.1e-05, "900 K": 0.005}}, "undoped_carriers_of_each_sign_per_cm3": {"600 K": 1000000000000000.0, "900 K": 1.4e+17}, "fermi_level_below_the_valence_band_top_eV": {"300 K": [-0.09, -0.03, 0.05, 0.17], "600 K": [-0.26, -0.14, -0.01, 0.14], "900 K": [-0.46, -0.28, -0.1, 0.1]}, "conductivity_mass_in_electron_masses": {"300 K": [0.97, 0.99, 1.1, 2.2], "600 K": [1.6, 1.6, 1.7, 2.5], "900 K": [2.2, 2.2, 2.3, 2.8]}, "seebeck_mass_in_electron_masses": {"300 K": [1.1, 1.2, 1.3, 2.6], "600 K": [1.7, 1.7, 1.8, 2.6], "900 K": [2.1, 2.1, 2.2, 2.4]}, "highest_power_factor_over_relaxation_time_1e10_W_per_m_K2_s": {"300 K": 7.3, "600 K": 20, "900 K": 28}, "doping_at_that_power_factor_per_cm3": {"300 K": 1e+21, "600 K": 1e+21, "900 K": 1e+21}, "seebeck_coefficient_at_that_power_factor_microvolt_per_K": {"300 K": 76, "600 K": 132, "900 K": 168}, "with_a_coefficient_of_at_least_100_microvolt_per_K": {"highest_power_factor_over_relaxation_time_1e10_W_per_m_K2_s": {"300 K": 5.4}, "doping_at_that_power_factor_per_cm3": {"300 K": 3e+20}, "seebeck_coefficient_at_that_power_factor_microvolt_per_K": {"300 K": 101}}, "gap_of_these_bands_eV": 1.27}, "structure": {"cell": {"a": 6.075, "b": 11.538, "c": 4.993}, "sites": [["Cs", "4g", 0.1645, 0.1379, 0], ["Te", "4h", 0.1374, 0.4024, 0.5]], "relaxed_in": "r²SCAN+rVV10", "starting_structure": "a calculated one from the Materials Project"}, "ground_state": {"method": "r²SCAN+rVV10", "program": "our DFT code", "energy_above_hull_meV_per_atom": 0, "magnetic_order": "none"}, "notes_on_the_results": {"notes": ["The undoped crystal's own electrons and holes change the coefficient by 10 μV/K or more up to 10¹⁸ per cm³ at 900 K, and the second set's often at heavier doping and lower temperature too. Those values hang on the gap, and on giving electrons and holes the same relaxation time. r²SCAN usually makes a gap too narrow. HSE06 gives these bands a gap of 1.74 eV.", "The bands have a gap of 1.27 eV, against a gap of 1.34 eV without spin–orbit coupling.", "Within 0.3 eV of their top, the valence bands have maxima at Γ (one valley) and at the zone-boundary point k = (0.5, 0.5, 0.5) (one valley, shared by 2 bands, 0.22 eV lower). Here k is in the reciprocal axes of the conventional cell. Valleys with a barrier of under 15 meV between them count as one. Where two bands cross, the interpolation can make the crossing look like a valley.", "The sums count the calculated bands' states within 1.2 eV of the band edges, with BoltzTraP2's limit on the Fermi function's argument (fd._FD_XMAX) set to 60. For the second set, our script finds the mean squared velocity at each energy in bins of 0.005 meV, on up to eight randomly shifted k-meshes.", "BoltzTraP2 interpolated the bands from 353 k-points that symmetry leaves distinct, and misses further points near the edges by about 1 meV. The crystal's lattice planes lie up to 11.5 Å apart, so each k-point near a band edge was put on a line of 12 across the zone, at right angles to those planes. As a check, the sums were repeated with lines of half as many, and with a Fourier series that is smoother from one line to the next, each time with other random shifts. That changes the given tables of Seebeck coefficients and conductivities by 4% or less, with a coefficient's size taken as at least 86 μV/K and at most 500. Any that it changes by over 5%, or doesn't give, is null, as is an axis's coefficient wherever its conductivity is. So is any mass or power factor that rests on one, or itself changes by over 10%, or whose best doping isn't settled.", "The undoped values hang on the gap, and the coefficient above all on the assumption that electrons and holes have the same relaxation time. At 600 K they hold only for a perfect crystal, since a real one's defects can outnumber so few carriers. At 300 K so few carriers cross the gap that they aren't given.", "The highest power factor is sought among the dopings of 10¹⁷ to 10²¹ per cm³ that give the coefficient the carriers' own sign, and leave the Fermi level within 0.5 eV of the gap. At 300, 600 and 900 K it is still rising at one of those limits. At 300 K its coefficient is under 100 μV/K in size, so the carriers' own conduction of heat would leave a poor thermoelectric.", "The remaining notes are on the crystal's structure and ground state.", "Only estimates put some other structures of this formula higher, so one may still be lower. They rest on stored DFT results in our DFT code's r²SCAN and VASP's r²SCAN, shifted by a fit to the scale of our DFT code's r²SCAN+rVV10. Only the shift depends on structures that a learned potential relaxed."]}, "run_times": {"this_property": ["Our DFT code, r²SCAN single point, 2 runs (8 atoms): 5 s (24 k-points) and 7 s (120 k-points) on 4 vCPUs (AMD EPYC 9R45).", "Our DFT code, r²SCAN single point with band energies, 3 runs (8 atoms, 24 k-points): from 5 s (bands at 17 k-points) to 22 s (bands at 71 k-points) on 4 vCPUs, summing to 48 s.", "Our DFT code, r²SCAN+SOC single point with band energies, 3 runs (8 atoms, 24 k-points): from 10 s (bands at 30 k-points) to 26 s (bands at 100 k-points) on 16 vCPUs (AMD EPYC), summing to 49 s.", "Our DFT code, r²SCAN+SOC single point with band energies (8 atoms, 24 k-points, bands at 227 k-points): 2.5 min on 16 vCPUs (Intel Xeon).", "BoltzTraP2, band interpolation and Boltzmann transport, 3 runs (8 atoms, 6 bands): from 7 s (353 irreducible k-points) to 8 s (248 irreducible k-points) on 4 vCPUs (AMD EPYC), summing to 23 s.", "BoltzTraP2, band interpolation and search for valleys (8 atoms, 6 bands, 132 irreducible k-points): 2 s on 4 vCPUs (AMD EPYC).", "Together these used 58 vCPU-minutes."]}}